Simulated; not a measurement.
{"material": "amorphous BaSiO₃ on GaN", "family": "amorphous insulators on GaN and silicon carbide", "design": {"channel": "GaN", "host": "Ba", "guest": "Si", "share": 0.5, "nitrogen": 0}, "what": "one cell of amorphous BaSiO₃", "formula": "Ba21O63Si21", "method": "Quenched from the melt with the learned potential PET-MAD, which also gave the vibrations, and relaxed with its cell in r²SCAN (our DFT code). The gap with vibrations is from one snapshot, so its difference from the gap at rest is noisy. A gap is at Γ. It passes over one filled level for every 20 anions, and up to as many empty ones that are spread over fewer than ten atoms. The optical permittivity is from r²SCAN in VASP.", "check_against_measurements": {"summary": "Barriers for holes were compared with 18 photoemission values from three groups, mostly of simple oxides on GaN. A change of insulator within one group's values was 0.63 eV off, against 1.03 eV for predicting no change, but among the metal oxides alone it was hardly better than predicting no change. Barriers for electrons failed the same check (1.6 eV off, no better than no change), and oxynitrides, the interface's own dipole and the other properties are unchecked.", "properties": {"barrier for holes": {"bar": "missed, with an error in a change of 0.63 eV, where 0.5 was allowed and predicting no change gives 1.03", "least_change_taken_as_resolved": "0.65 eV"}}, "failed": {"barrier for electrons": "an error in a change of 1.63 eV, against a bar of 0.50 and 1.60 for predicting no change"}}, "known_limit": "Against 12 measured cases on GaN and SiC, ten of this method's conduction edges were within about 0.8 eV, as often high as low. MgO's was about 3 eV too low, and that of an oxide of Al and Ti 1.5 eV too high. So a change in the barrier for electrons between insulators was no better than predicting none.", "caveats": ["By our own rule, a cell is partly crystallised if its cations' strongest Bragg peak is over half a perfect crystal's. Glassy ones have 0.15 to 0.4 of it, and some lie between.", "The hybrid's gaps of these glasses can miss those of real films by about 2 eV either way. Silica's is 9.9 eV against a measured 8.9 (Afanas'ev and Stesmans, 2000), and MgO's barriers on GaN are 2.3 eV for holes and 0.1 for electrons, against a measured 1.2 and 2.8 (Supardan and colleagues, 2019)."], "quench_ps": 13.8, "partly_crystallised": false, "density_g_cm3": 4.078, "optical_permittivity_zz": 2.715, "gap_ev": {"r2scan": 4.493, "hse06": 5.472, "dielectric_dependent_pbe0": 7.305, "dielectric_dependent_pbe0_with_vibrations": 7.217}, "cations": {"Ba": {"anions_around": 6.714, "median_bond_angstrom": 2.751}, "Si": {"anions_around": 4.0, "median_bond_angstrom": 1.641}}, "largest_force_left_ev_angstrom": 0.054, "structure_from_learned_potential": {"lattice_angstrom": [[12.301, 0.0, 0.0], [0.0, 12.301, 0.0], [0.0, 0.0, 12.301]], "sites_fractional": [["O", 0.6831, 0.7037, 0.3054], ["Ba", 0.0269, 0.7168, 0.1733], ["Si", 0.0957, 0.4352, 0.28], ["Si", 0.0576, 0.1604, 0.5329], ["Ba", 0.7871, 0.6631, 0.8819], ["Ba", 0.481, 0.0855, 0.1641], ["O", 0.4433, 0.5824, 0.8704], ["O", 0.664, 0.9554, 0.1534], ["O", 0.6871, 0.0498, 0.3478], ["O", 0.9394, 0.1048, 0.5211], ["O", 0.7609, 0.2507, 0.3929], ["O", 0.6806, 0.5104, 0.7493], ["Si", 0.7772, 0.4312, 0.7133], ["Si", 0.3436, 0.8826, 0.7472], ["O", 0.0419, 0.2927, 0.5027], ["Si", 0.3779, 0.36, 0.5853], ["Ba", 0.5377, 0.3801, 0.8588], ["Si", 0.2494, 0.1823, 0.0346], ["Ba", 0.7933, 0.0539, 0.979], ["Ba", 0.8495, 0.4374, 0.421], ["O", 0.8133, 0.7453, 0.696], ["O", 0.0265, 0.0187, 0.9542], ["O", 0.5137, 0.579, 0.1248], ["O", 0.4638, 0.9371, 0.7706], ["O", 0.2435, 0.9293, 0.8128], ["Ba", 0.9933, 0.6491, 0.6216], ["Si", 0.7466, 0.8152, 0.6087], ["O", 0.2543, 0.3377, 0.5234], ["O", 0.3604, 0.2151, 0.2832], ["Si", 0.2242, 0.8111, 0.5513], ["O", 0.4085, 0.7655, 0.9952], ["O", 0.6693, 0.4807, 0.9944], ["Si", 0.2605, 0.8561, 0.2878], ["O", 0.5676, 0.7597, 0.8399], ["O", 0.6958, 0.7314, 0.5174], ["Si", 0.7583, 0.6249, 0.2304], ["O", 0.2493, 0.8365, 0.4224], ["Ba", 0.5324, 0.6218, 0.6407], ["Si", 0.5865, 0.8853, 0.7869], ["O", 0.128, 0.1057, 0.4348], ["O", 0.1732, 0.3256, 0.2668], ["O", 0.1367, 0.5396, 0.2166], ["O", 0.7197, 0.6612, 0.105], ["Si", 0.4471, 0.7128, 0.8834], ["Ba", 0.3008, 0.5635, 0.0756], ["O", 0.8702, 0.1618, 0.7844], ["O", 0.8178, 0.9092, 0.555], ["O", 0.5057, 0.6859, 0.42], ["O", 0.0195, 0.6611, 0.8149], ["Ba", 0.9903, 0.9237, 0.4192], ["Si", 0.1327, 0.3894, 0.52], ["O", 0.1021, 0.8481, 0.5827], ["O", 0.7048, 0.2377, 0.909], ["O", 0.6091, 0.2303, 0.2394], ["Si", 0.7871, 0.2571, 0.8112], ["Ba", 0.2589, 0.5581, 0.7455], ["O", 0.2368, 0.6833, 0.5743], ["Ba", 0.5343, 0.383, 0.3654], ["Si", 0.7534, 0.9919, 0.2405], ["O", 0.1103, 0.459, 0.6269], ["O", 0.7239, 0.3042, 0.6972], ["O", 0.1086, 0.4681, 0.413], ["Ba", 0.2309, 0.8962, 0.0182], ["O", 0.357, 0.9442, 0.2656], ["O", 0.797, 0.1236, 0.2066], ["O", 0.2979, 0.7415, 0.2303], ["O", 0.2906, 0.2953, 0.0919], ["O", 0.3678, 0.3721, 0.7162], ["O", 0.8596, 0.922, 0.2569], ["O", 0.3439, 0.0999, 0.0114], ["Ba", 0.0613, 0.321, 0.7812], ["Si", 0.7104, 0.1777, 0.2986], ["Ba", 0.3087, 0.598, 0.3912], ["Si", 0.0609, 0.6091, 0.9297], ["O", 0.4511, 0.2627, 0.5364], ["O", 0.9512, 0.5864, 0.0036], ["O", 0.1489, 0.1216, 0.1073], ["O", 0.1115, 0.1523, 0.6513], ["O", 0.961, 0.2112, 0.0352], ["O", 0.4165, 0.4785, 0.5381], ["O", 0.3181, 0.8848, 0.6156], ["O", 0.1398, 0.8874, 0.2453], ["O", 0.3667, 0.7525, 0.7792], ["Ba", 0.0103, 0.175, 0.2667], ["Ba", 0.8684, 0.4021, 0.0624], ["Ba", 0.5117, 0.784, 0.1913], ["Si", 0.6334, 0.6619, 0.4225], ["O", 0.1388, 0.6956, 0.9966], ["O", 0.8772, 0.6144, 0.2742], ["O", 0.6621, 0.5369, 0.4466], ["O", 0.1594, 0.2012, 0.9334], ["O", 0.9767, 0.3865, 0.2551], ["O", 0.701, 0.501, 0.2118], ["Ba", 0.7451, 0.1055, 0.5702], ["Ba", 0.3301, 0.1031, 0.4609], ["O", 0.1319, 0.4984, 0.9062], ["O", 0.3591, 0.4313, 0.2482], ["Ba", 0.0435, 0.9789, 0.7431], ["Si", 0.6348, 0.5474, 0.0985], ["Si", 0.3016, 0.3167, 0.2281], ["Si", 0.0595, 0.1342, 0.0026], ["O", 0.6701, 0.9511, 0.8573], ["O", 0.6316, 0.8639, 0.6628], ["O", 0.8612, 0.4727, 0.6262], ["O", 0.848, 0.3819, 0.8244]]}, "structure_after_r2scan": {"lattice_angstrom": [[11.986, 0.105, -0.347], [0.105, 12.112, -0.25], [-0.347, -0.25, 12.586]], "sites_fractional": [["O", 0.692, 0.7078, 0.3217], ["Ba", 0.0276, 0.7195, 0.1732], ["Si", 0.0956, 0.4273, 0.2759], ["Si", 0.0592, 0.1595, 0.5344], ["Ba", 0.774, 0.6651, 0.8918], ["Ba", 0.4775, 0.0729, 0.1594], ["O", 0.4364, 0.5969, 0.8753], ["O", 0.6665, 0.9438, 0.1441], ["O", 0.6894, 0.032, 0.3398], ["O", 0.937, 0.1049, 0.5269], ["O", 0.7557, 0.2395, 0.3944], ["O", 0.6772, 0.5192, 0.7463], ["Si", 0.7692, 0.4281, 0.7162], ["Si", 0.3275, 0.8995, 0.7482], ["O", 0.0475, 0.2892, 0.4912], ["Si", 0.3959, 0.3673, 0.5677], ["Ba", 0.5366, 0.3927, 0.8552], ["Si", 0.2505, 0.1806, 0.0212], ["Ba", 0.7841, 0.0591, 0.9906], ["Ba", 0.8605, 0.4234, 0.4188], ["O", 0.8084, 0.7618, 0.722], ["O", 0.0162, 0.0135, 0.9439], ["O", 0.516, 0.5855, 0.131], ["O", 0.4513, 0.9539, 0.7705], ["O", 0.2249, 0.9503, 0.8075], ["Ba", 0.9576, 0.6454, 0.623], ["Si", 0.741, 0.8237, 0.6277], ["O", 0.2639, 0.3344, 0.5202], ["O", 0.3736, 0.2136, 0.2771], ["Si", 0.2249, 0.802, 0.5493], ["O", 0.4147, 0.7844, 0.0017], ["O", 0.6708, 0.4935, 0.9986], ["Si", 0.2482, 0.8655, 0.2937], ["O", 0.5601, 0.7745, 0.841], ["O", 0.7109, 0.7288, 0.5328], ["Si", 0.7693, 0.6305, 0.2458], ["O", 0.2323, 0.83, 0.4217], ["Ba", 0.5092, 0.6257, 0.6314], ["Si", 0.5764, 0.8973, 0.7855], ["O", 0.1301, 0.0912, 0.4462], ["O", 0.1808, 0.3187, 0.262], ["O", 0.1329, 0.5306, 0.2132], ["O", 0.7264, 0.6698, 0.1236], ["Si", 0.4419, 0.7295, 0.8884], ["Ba", 0.2992, 0.5591, 0.0731], ["O", 0.8728, 0.1658, 0.7853], ["O", 0.8139, 0.9188, 0.5821], ["O", 0.5127, 0.6919, 0.4254], ["O", 0.0195, 0.6333, 0.8088], ["Ba", 0.9791, 0.9147, 0.4309], ["Si", 0.1391, 0.3887, 0.5129], ["O", 0.0959, 0.8146, 0.5809], ["O", 0.7122, 0.246, 0.9176], ["O", 0.6263, 0.2113, 0.2184], ["Si", 0.786, 0.2596, 0.8186], ["Ba", 0.2449, 0.5749, 0.7483], ["O", 0.2772, 0.6811, 0.5702], ["Ba", 0.5503, 0.3756, 0.3532], ["Si", 0.7587, 0.9675, 0.2385], ["O", 0.1107, 0.4635, 0.6152], ["O", 0.7077, 0.3021, 0.71], ["O", 0.1147, 0.4639, 0.4066], ["Ba", 0.2203, 0.8941, 0.0032], ["O", 0.3535, 0.9481, 0.2897], ["O", 0.8194, 0.0959, 0.222], ["O", 0.2784, 0.7506, 0.2269], ["O", 0.2903, 0.293, 0.088], ["O", 0.3941, 0.4121, 0.6914], ["O", 0.8566, 0.8812, 0.2596], ["O", 0.3508, 0.1018, 0.9945], ["Ba", 0.0546, 0.3333, 0.7715], ["Si", 0.7206, 0.159, 0.2953], ["Ba", 0.3085, 0.5989, 0.3777], ["Si", 0.06, 0.5999, 0.9292], ["O", 0.4697, 0.2589, 0.5367], ["O", 0.9508, 0.5852, 0.9999], ["O", 0.1589, 0.111, 0.0901], ["O", 0.112, 0.1634, 0.6539], ["O", 0.9574, 0.2036, 0.0431], ["O", 0.4308, 0.4716, 0.5003], ["O", 0.3039, 0.8946, 0.6177], ["O", 0.1269, 0.9125, 0.2515], ["O", 0.3491, 0.7713, 0.7914], ["Ba", 0.0412, 0.1464, 0.2591], ["Ba", 0.8718, 0.4012, 0.063], ["Ba", 0.5077, 0.7854, 0.2083], ["Si", 0.6436, 0.6629, 0.4322], ["O", 0.1363, 0.6969, 0.992], ["O", 0.8936, 0.6173, 0.2899], ["O", 0.6763, 0.5354, 0.4442], ["O", 0.1469, 0.2027, 0.9281], ["O", 0.9753, 0.3729, 0.2523], ["O", 0.7115, 0.5042, 0.2154], ["Ba", 0.7354, 0.1184, 0.5701], ["Ba", 0.3414, 0.1002, 0.4598], ["O", 0.1413, 0.49, 0.9166], ["O", 0.3672, 0.4311, 0.2403], ["Ba", 0.0183, 0.9905, 0.7319], ["Si", 0.6408, 0.5561, 0.1064], ["Si", 0.3089, 0.3142, 0.2213], ["Si", 0.0542, 0.1304, 0.9943], ["O", 0.6664, 0.9685, 0.85], ["O", 0.6148, 0.8651, 0.6636], ["O", 0.855, 0.4484, 0.6287], ["O", 0.8452, 0.3872, 0.8289]]}, "run_times": ["r²SCAN and HSE06 on the channel's crystal in our DFT code (4 atoms): 11 s on 16 vCPUs (Intel Xeon).", "melt, quench and vibrations of the glass with PET-MAD, 6 runs (105 atoms): 1,019 to 1,570 s each on 4 vCPUs (AMD EPYC, Intel Xeon).", "r²SCAN relaxation of the glass in our DFT code, 6 runs (105 atoms): 133 to 418 s each on 16 vCPUs (AMD EPYC).", "levels of the glass in our DFT code, once with HSE06 and twice with dielectric-dependent PBE0, 6 runs (105 atoms): 228 to 705 s each on 16 vCPUs (AMD EPYC, Intel Xeon).", "melt and quench of the insulator on the channel with PET-MAD, 10 runs (287 atoms): 777 to 1,509 s each on 16 vCPUs (AMD EPYC, Intel Xeon).", "r²SCAN relaxation of the stack in our DFT code, 10 runs (377 atoms): 373 to 1,423 s each on 16 vCPUs (AMD EPYC, Intel Xeon)."]}